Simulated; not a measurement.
{"step": "SiH3I* → SiH3* + I*", "face": "MnP-type RhSi(011)", "about": "Part of a network of reactions for the thermal atomic layer deposition of RhSi on itself. The slab was cut from the crystal at rev-vdW-DF2's lattice (a = 5.570, b = 3.107, c = 6.393 Å), and is 7.0 Å thick, with its lowest 50% of atoms held and Si outermost. In rev-vdW-DF2 it had the lowest surface energy of 38 endings of 9 low-index faces that aren't polar, each in its smallest cell, at chemical potentials midway between those of the film's equilibria with its two neighbouring solids. In rev-vdW-DF2's tests of this slab with Cl, CO and an adatom, a finer k-mesh than the energies' moved an energy of adsorption by up to 0.02 eV (1.2%), and more held layers by 0.05 eV (3.8%), where the percentages are of those energies' mean size. The film is taken to be this form of the crystal, though it may grow in another, or be amorphous.", "method": "Plane-wave PAW DFT in our DFT code. rev-vdW-DF2 made the structures and vibrations, from starts that learned potentials proposed, and r²SCAN+rVV10, optB88-vdW and RPBE are single points on those structures. optB88-vdW is close kin to rev-vdW-DF2, so their agreement shows little, and RPBE has no dispersion, so it binds large fragments too weakly. A star marks what is adsorbed. Each fragment is alone in its cell on a clean face, where a film that grows is crowded and rough. Energies are electronic, with no zero-point energy unless they say so. The slab is Rh48Si48, with its lowest 48 atoms held, in a cell of 1.58 nm² by 25 Å, with a dipole correction. Its k-mesh is 2×2 shifted for structures and 2×2 shifted for energies, which are extrapolated from a Gaussian smearing of 0.2 eV. Each energy had a search for lower electronic states. rev-vdW-DF2's also tested for a magnet, and the other methods have spin only where it found one. Wavenumbers are with the slab held still, so by the reduced mass the stretch of a bond to one of its atoms is too low, by up to about half where that atom is much the lighter. Reactants and products are each at their lowest found, and apart, from runs that aren't among those timed here. For a metal complex that any cycle doses, a whole silane, H2, O2, O3 and N2O, that is only among the forms in which it lands from the gas. Free molecules and solids were relaxed in rev-vdW-DF2 too, in cells and meshes of their own, and each method has one cutoff for them and the slab. Atoms count as bonded within 1.22 times the sum of their covalent radii plus 0.1 Å, and hollows of different stacking aren't told apart.", "search": "The learned potential PET-MAD began 18 scans and 40 guesses with the bonds half made, and refined the lowest, which it also tried at 24 other places. Another learned potential climbed from 32 copies of the lowest tops. DFT tried 2 of the lowest paths, and a lower one may exist. Moves between sites and conformers are taken to be faster than the step. One calculator jumped between all these structures, which is the likely cause of any warning on its trajectory's energy.", "known_errors": ["Against 15 barriers of small molecules on Ru, Rh, Ir and NiAl, derived from measurements (three are those of functionals that match molecular beams, one of them RPBE), the mean absolute error was 0.41 eV (46% of the mean size) in rev-vdW-DF2, 0.50 (55%) in r²SCAN+rVV10, 0.35 (39%) in optB88-vdW and 0.16 (18%) in RPBE. On average rev-vdW-DF2 put the 7 from the gas 0.56 eV (77%) too low, the 5 splittings on the surface 0.29 eV (31%) too low and the 3 recombinations 0.28 eV (22%) too high. In rev-vdW-DF2, 29 differences between them of over 0.2 eV (0.87 on average) were 58% off, and 86% had the right sign. So rev-vdW-DF2 missed our pass mark (0.2 eV and 25%, with differences under 50% off and 85% right in sign). RPBE met it. Trends between faces are barely tested. No measured case had a halogen, a precursor or a large ligand, or was on Mo or a silicide.", "A random 162 steps were searched again on PET-MAD alone, about three times as hard and from another seed. In rev-vdW-DF2 its top was over 0.1 eV lower (about 14% of a typical barrier) in 24, and that much higher in 11. Only 10 of the lower ones were converged saddles that lead to the products, and those were at most 0.5 eV lower.", "As a test of the program alone, VASP made r²SCAN+rVV10 single points on the same structures for 1099 steps of smaller fragments without spin. Its barriers differed from our DFT code's by a mean 0.004 eV (0.6% of their mean size), and by at most 0.03."], "outcome": "In DFT a rough band between a minimum of the reactants and one of the products showed no saddle above both, so the top is the highest minimum on it.", "top_above_the_reactants_eV": {"r²SCAN+rVV10": 0.39, "optB88-vdW": 0.14, "RPBE": 0.25}, "top_above_the_free_molecule_eV": {"rev-vdW-DF2": -0.53, "r²SCAN+rVV10": -0.57, "optB88-vdW": -0.58, "RPBE": 0.19, "range": "0.77 eV, 165% of their mean size (0.05 eV without RPBE)", "signs": "differ, but only by RPBE's"}, "reaction_energy_eV": {"r²SCAN+rVV10": -1.1, "optB88-vdW": -1.11, "RPBE": -0.79, "signs": "agree"}, "rates": {"about": "By transition-state theory, at kT/h over the highest in free energy of the top and the two sides, with no tunnelling, diffusion or count of equivalent paths. Where two fragments meet, a constant is per site, and is to be multiplied by both coverages. The adsorbate's atoms vibrate harmonically on a rigid slab, with imaginary modes and those under 50 cm⁻¹ raised to that, which understates the entropy of what is loosely bound.", "°C": [200, 300, 400], "forward": {"rev-vdW-DF2_zero_point_change_to_the_top_eV": 0.03, "rev-vdW-DF2_prefactor_over_the_top_at_300_°C_per_s": "1.8e+14", "log10_rate_constant_per_s": {"rev-vdW-DF2": [10.8, 11.5, 12.0], "r²SCAN+rVV10": [9.7, 10.6, 11.2], "optB88-vdW": [12.4, 12.8, 13.1], "RPBE": [11.2, 11.8, 12.3], "range": [2.7, 2.2, 1.9], "range_without_RPBE": [2.7, 2.2, 1.9]}}, "backward": {"rev-vdW-DF2_zero_point_change_to_the_top_eV": 0.01, "rev-vdW-DF2_prefactor_over_the_top_at_300_°C_per_s": "1.2e+14", "log10_rate_constant_per_s": {"rev-vdW-DF2": [-1.0, 1.7, 3.6], "r²SCAN+rVV10": [-2.0, 0.9, 2.9], "optB88-vdW": [0.6, 3.0, 4.8], "RPBE": [2.8, 4.9, 6.3], "range": [4.8, 4.0, 3.4], "range_without_RPBE": [2.6, 2.1, 1.9]}}, "from_the_gas": {"about": "Of an ideal gas that is trapped at every collision, and then either leaves or takes this step, on 15 sites a nm².", "collisions_per_site_and_s_at_10_Pa": [6400.0, 5800.0, 5400.0], "log10_chance_per_collision": {"rev-vdW-DF2": [0.0, 0.0, 0.0], "r²SCAN+rVV10": [0.0, 0.0, 0.0], "optB88-vdW": [0.0, 0.0, 0.0], "RPBE": [-5.2, -4.6, -4.1], "range": [5.2, 4.6, 4.1], "range_without_RPBE": [0.0, 0.0, 0.0]}}}, "in_rev-vdW-DF2": {"apart": {"SiH3I*": "Si to 1 Rh and 1 Si; H to 1 Si; H to 1 Rh", "I*": "I to 2 Rh and 1 Si", "SiH3*": "Si to 2 Rh; H to 1 Rh"}, "along_the_path": {"before": {"eV_against_the_top_on_the_structures_mesh": 0.0, "parting_Si1–I5_Å": 2.49, "bonded": "I to 1 Si"}, "top": {"eV_against_the_top_on_the_structures_mesh": 0.0, "parting_Si1–I5_Å": 2.49, "bonded": "I to 1 Si"}, "after": {"eV_against_the_top_on_the_structures_mesh": -1.35, "parting_Si1–I5_Å": 4.1, "bonded": "Si to 2 Rh and 1 Si; H to 1 Rh; I to 1 Si"}}, "at_the_top": {"bonds_to_the_slab_Å": {"I5–Si(s)": [3.09]}, "own_bonds_Å": {"Si1–H2": 1.49, "Si1–H3": 1.52, "Si1–H4": 1.48, "Si1–I5": 2.49}, "bader_charge_e": 0.07, "bader_charges_e": {"Si1": 2.41, "H2": -0.63, "H3": -0.61, "H4": -0.63, "I5": -0.47}, "work_function_eV": {"clean": 4.84, "with_it": 4.49}, "largest_move_of_a_slab_atom_Å": 0.08, "wavenumbers_cm-1": "12 33 44 47 87 275 321 524 549 772 852 896 1909 2147 2203", "structure_Å": "Si1 0.00 0.00 2.65; H2 -0.59 -0.63 3.86; H3 -0.01 -0.99 1.49; H4 -0.62 1.31 2.32; I5 2.40 0.44 3.13; Si(s) 2.66 0.33 0.05"}}, "notes": ["Another path has a saddle in rev-vdW-DF2, at +0.56 eV from this top."], "doubts": ["Some of these results are doubtful; see the notes after them."], "notes_on_the_results": {"doubts": ["SiH3I* has a pose 0.11 eV lower in rev-vdW-DF2 that counts as broken, though its Si–H distance is only 1.91 Å, so its energy depends on where a bond is taken to end."]}, "run_times": ["a search for a fragment's poses with the learned potential PET-MAD (101 atoms): 319 s on 16 vCPUs (AMD EPYC).", "a search for a step's saddles with the learned potential PET-MAD (101 atoms): 2,115 s on 16 vCPUs (Intel Xeon).", "rev-vdW-DF2 search for a saddle and its ends in our DFT code, with the learned potential PET-MAD choosing the steps, 2 runs (101 atoms): 176 to 2,144 s each on 16 vCPUs (Intel Xeon).", "rev-vdW-DF2 relaxation of a slab in our DFT code (96 atoms): 34 s on 16 vCPUs (AMD EPYC).", "rev-vdW-DF2 single point on a slab in our DFT code, with a search for lower electronic states, 3 runs (96 to 101 atoms): 30 to 445 s each on 16 vCPUs (AMD EPYC, Intel Xeon).", "r²SCAN+rVV10 single point on a slab in our DFT code, with a search for lower electronic states, 2 runs (96 to 101 atoms): 138 to 142 s each on 16 vCPUs (AMD EPYC).", "optB88-vdW single point on a slab in our DFT code, with a search for lower electronic states, 2 runs (96 to 101 atoms): 26 to 101 s each on 16 vCPUs (AMD EPYC, Intel Xeon).", "RPBE single point on a slab in our DFT code, with a search for lower electronic states, 2 runs (96 to 101 atoms): 19 to 29 s each on 16 vCPUs (AMD EPYC).", "searches for saddles and their ends with a learned potential, and not DFT (101 atoms): 7 s on one shared H100.", "rev-vdW-DF2 force constants of an adsorbate by finite differences in our DFT code (101 atoms): 522 s on 16 vCPUs (AMD EPYC)."]}